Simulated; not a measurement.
{"formula": "CaSi", "space_group": "Cmcm", "property": "relaxed structure and formation energy", "method": {"name": "r²SCAN", "program": "dft", "known_error": "On alloys and other crystals with few anions or none in our tests, it missed measured formation enthalpies by 0.05 eV per atom and volumes by 1.5% on average."}, "notes": ["A learned potential took the relaxation's first steps, and DFT finished it. No distortion of lower symmetry was looked for, except any that an order of spins or orbitals brings, so the crystal may be unstable against one.", "The hull is built from a list of measured and predicted phases of these elements, in the same method. Most of those were relaxed by a learned potential and then loosely by DFT, which in a few left the potential's cell as it was.", "The states at the Fermi level are averaged over about 0.1 eV.", "The formation energy is relative to fcc Ca and diamond Si."], "values": {"formation_energy_eV_per_atom": -0.609, "energy_above_hull_meV_per_atom": 0, "cohesive_energy_eV_per_atom": 3.98, "band_gap_eV": 0.0, "states_at_fermi_level_per_eV_per_atom": 0.37, "unenhanced_sommerfeld_coefficient_mJ_per_K2_per_mol_of_atoms": 0.87, "density_g_per_cm3": 2.39, "volume_Å3_per_atom": 23.7, "magnetic_order": "none", "dimensions_of_bonding": 3, "is_polar": false, "nearest_neighbours_Å": {"Si–Si": 2.44, "Ca–Si": 3.09}, "neighbours": {"Ca": "7 Si (4 at 3.09, 1 at 3.13 and 2 at 3.17 Å) and 8 Ca (2 at 3.54, 4 at 3.83 and 2 at 3.90 Å)", "Si": "2 Si at 2.44 Å (106° apart) and 7 Ca (4 at 3.09, 1 at 3.13 and 2 at 3.17 Å)"}, "lowest_mixture_of_other_formulas": [{"formula": "Ca5Si4", "space_group": "C2/m", "share_of_atoms": 0.562, "formation_energy_eV_per_atom": -0.557, "structure_is_from": "Alexandria"}, {"formula": "Ca3Si4", "space_group": "P6_3/m", "share_of_atoms": 0.438, "formation_energy_eV_per_atom": -0.534, "structure_is_from": "the Materials Project"}], "energy_above_that_mixture_meV_per_atom": -62}, "measured": ["Measured at an unlisted temperature: a = 4.590 Å, b = 10.795 Å and c = 3.910 Å (Hellner, Zeitschrift für anorganische und allgemeine Chemie 261, 226, 1950; COD 1537395). The relaxed volume is 2.1% smaller. In the measured cell, the relaxed fractional coordinates put every atom within 0.02 Å of its measured place.", "The measured enthalpy of formation is −0.514 ± 0.023 eV per atom, at 298 K, from vapour pressures by Knudsen effusion, taken here to be of the form with space group Cmcm (Brutti et al., Journal of Alloys and Compounds, 2001).", "The measured melting point is 1597 K (quoted by Seko et al., arXiv:1310.1546, 2013).", "A measured enthalpy of formation is usually for about 298 K, and from the elements in their standard states. It includes zero-point motion and the heat that the compound and its elements take up from 0 K, which a calculated formation energy leaves out.", "Measured: density 2.39 g/cm³.", "Measured: density 2.39 g/cm³ (orthorhombic, 298 K).", "Measured: formation enthalpy -99.21 kJ/mol (powder, 298 K, Knudsen effusion mass spectrometry and microbalance).", "Measured: formation enthalpy -99.21 kJ/mol, or -0.5141 eV/atom (powder, 298 K, Knudsen effusion mass spectrometry and microbalance).", "Measured: volume 24.22 Å³/atom (diffraction)."], "structure": {"cell": {"a": 4.546, "b": 10.69, "c": 3.902}, "sites": [["Ca", "4c", 0, 0.1383, 0.25], ["Si", "4c", 0, 0.4314, 0.25]], "relaxed_in": "r²SCAN", "before_relaxation": {"source": "a measured one from the Crystallography Open Database", "space_group": "Cmcm", "cell": {"a": 4.59, "b": 10.795, "c": 3.91}, "sites": [["Ca", "4c", 0, 0.14, 0.25], ["Si", "4c", 0, 0.43, 0.25]]}}, "notes_on_the_results": {"notes": ["Another structure of this formula, in space group Pnma, lies 10 meV per atom above the crystal.", "The relaxed crystal is itself among the listed phases, one from the Materials Project, and the Materials Project or the COD lists a sample in its space group.", "No moments survive from a start with parallel spins."]}, "run_times": {"relaxation_and_ground_state": ["r²SCAN single point, 3 runs (4 atoms): from 2 s (336 k-points, light settings) to 10 s (90 k-points, spin-polarised) on 4 vCPUs (AMD EPYC), summing to 18 s.", "r²SCAN relaxation (4 atoms, 384 k-points, 5 steps): 11 s on 4 vCPUs (AMD EPYC).", "r²SCAN relaxation (4 atoms, 2,400 k-points, 4 steps): 13 s on 16 vCPUs (AMD EPYC).", "r²SCAN single point with band energies (4 atoms, 480 k-points, bands at 369 k-points): 6 s on 4 vCPUs (AMD EPYC).", "Together these used 5.8 vCPU-minutes."]}}